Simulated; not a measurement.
{"formula": "Cu2VO3(PO4)", "space_group": "Cm", "property": "magnetic ground state among collinear orders", "method": {"name": "r²SCAN", "program": "dft", "known_error": "On insulators without a U in our tests, it told rightly whether a magnet has a net moment or is an antiferromagnet in 124 of 135, missed measured ordered moments by 0.4 μB on average, and gave an order to 9 of 22 that really have none. Its competing phases and elements may have used one too. Put on one zero, their energies agreed within 0.13 meV per atom in nine of ten, but about one magnetic run in fifty ended in another state."}, "notes": ["The moments are spins alone, and a site's is that within a sphere whose radius is about 0.4 of its atom's shortest bond.", "A label such as O4 counts that element's sites, in the structure's order."], "caution": "Some of these results are doubtful; see the notes after them.", "values": {"magnetic_order": "antiferromagnetic", "kind_of_order_is_decided_in_this_method": true, "net_moment_μB_per_formula_unit": 0.0, "site_moments_μB": {"Cu": [0.68, -0.68], "O4": [0.04, -0.04], "O5": [0.04, -0.04]}, "list_of_orders": [{"order": "the ground state's order (spins opposed in all of the Cu–Cu pairs at 2.99 Å, none at 3.78 Å and none at 4.83 Å)", "energy_meV_per_magnetic_atom": -8.4}, {"order": "spins opposed in all of the Cu–Cu pairs at 2.99 Å, all at 3.78 Å and all at 4.83 Å", "energy_meV_per_magnetic_atom": -8.3}, {"order": "spins opposed in none of the Cu–Cu pairs at 2.99 Å, all at 3.78 Å and none at 4.83 Å", "energy_meV_per_magnetic_atom": -6.1}, {"order": "spins opposed in none of the Cu–Cu pairs at 2.99 Å, none at 3.78 Å and all at 4.83 Å", "energy_meV_per_magnetic_atom": -5.8}, {"order": "parallel spins", "energy_meV_per_magnetic_atom": 0}]}, "structure": {"cell": {"a": 7.282, "b": 8.116, "c": 4.823, "beta": 112.05}, "sites": [["Cu", "4b", 0, 0.1851, 0], ["V", "2a", 0.3064, 0, 0.5978], ["P", "2a", 0.7028, 0, 0.4132], ["O", "2a", 0.1126, 0, 0.2523], ["O", "2a", 0.5268, 0, 0.5238], ["O", "2a", 0.8929, 0, 0.7058], ["O", "4b", 0.196, 0.3436, 0.2366], ["O", "4b", 0.2968, 0.1659, 0.7964]], "relaxed_in": "r²SCAN", "starting_structure": "a calculated one from the Open Quantum Materials Database"}, "ground_state": {"method": "r²SCAN", "program": "dft", "energy_above_hull_meV_per_atom": 8}, "notes_on_the_results": {"notes": ["By their coarse meshes of k-points, the list's energies can be several meV off.", "The crystal's relaxation moved far from the starting structure.", "Spins are opposed in all of the Cu–Cu pairs at 3.00 Å and in none at 3.79 Å. The spins form (010) layers 1.1 to 3.0 Å apart, two up and two down.", "This is the lowest state found from 15 collinear starts. The list's distances and energies, per Cu, are from rougher runs with fewer k-points, on the structure relaxed from parallel spins. With the two compared states relaxed and with the full k-points, this state lies 9.2 meV per Cu below parallel spins. The list leaves out further states, from −2.0 up.", "Without a U, the gap in r²SCAN of a compound with moments on an open d shell can be several times too narrow."]}}